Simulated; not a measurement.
{"property": "how strain changes a hop's barrier", "host": "rock-salt MgO", "formula": "MgO", "defect": "an interstitial As", "symbol": "As_i", "method": "Plane-wave PAW DFT, in a supercell of 160 sites with one k-point away from Γ, Gaussian smearing of 0.01 eV and no symmetry, at 0 K and without vibrations, dispersion or spin–orbit coupling. The starts are the lowest form and the highest saddle of the lowest path for long-range travel that a search with elastic bands had found in r²SCAN, without strain and with an older build. r²SCAN relaxed the atoms to 0.005 eV/Å without strain, and to 0.01 at each strain of the series. The saddle, to twice those forces, came from a minimum-mode search that tested its curvature and order once but not its ends, and was mostly followed by relaxations across that mode and our own Newton steps along it. HSE06 and PBEsol each moved the atoms again, without strain. Each method has its own lattice and elastic constants, and its cutoff's middle is 570 eV in r²SCAN, 510 eV in HSE06 and 510 eV in PBEsol. Each relaxed cell was searched for lower electronic states. A strained one starts from the unstrained structure and magnetic order, so another form may come lower under strain. Dipoles come from the stress less the perfect supercell's, averaged over the defect's own symmetry. Charged formation energies have Kumagai and Oba's correction, with r²SCAN's static permittivity and its slope in the strain. Their dipoles take the band edge's own slope, in place of the program's estimated offset. A barrier is a plain difference of energies.", "known_error": "This kind missed its check against measurements. The main methods missed five measured migration volumes, all small, by 93% of their mean size on average. Only one was in a host with a gap, germanium, where r²SCAN has the right sign but over twice the size. No saddle's anisotropy was checked. A migration volume can depend on the supercell's size, mostly in oxides and Ge. In r²SCAN a larger supercell changed 13 of 77 migration volumes by over 10% and 0.5 Å³, with a median of 19% among those. Ten of them were among the 32 in oxides, and two among the five in Ge.", "definitions": "Strain and stress are positive in tension. The conventional cell's a lies along x and its b in the plane of x and y, and tensors are listed as xx, yy, zz, yz, xz and xy. The elastic dipole is minus the formation energy's slope in the strain, with the atoms' chemical potentials fixed. The relaxation volume is that energy's slope in the pressure, where 1 Å³ is 6.24 meV/GPa. It's the crystal's change of volume at a fixed number of sites. An atom's listed neighbours are only its nearest, and may leave out bonds that are over about a tenth longer. A charged defect's values depend on where its electrons go, and have the Fermi level tied to the valence band's top unless they name the conduction band. Where a strain splits either edge, dipoles and slopes take its mean. The barrier is the saddle's energy over the lowest form's, which needn't lie beside it, and leaves out the defect's formation. The migration dipole is the saddle's less the mean over the lowest form's orientations, and a positive migration volume means that pressure raises the barrier. Under biaxial strain the crystal is a film on the named plane with a free face, and under uniaxial stress a bar along the named direction with free sides, both by linear elasticity. Slopes are for the printed orientation under each equivalent plane or direction. The series takes at each sign the one that lowers the energy most, as if the defect could turn, and does so for the form and the saddle separately, so it gives the easiest copy of this hop, which needn't be enough for long-range travel. The barrier's slopes hold only while a strain splits the lowest form's orientations by less than kT.", "notes": ["This charge needn't be the stable one at a given Fermi level."], "host_crystal": {"space_group": "Fm-3m", "a_b_c_Å": {"r²SCAN": [4.204, 4.204, 4.204], "HSE06": [4.202, 4.202, 4.202], "PBEsol": [4.215, 4.215, 4.215]}, "volume_per_atom_Å3": {"r²SCAN": 9.29, "HSE06": 9.27, "PBEsol": 9.36}, "bulk_modulus_GPa": {"r²SCAN": 167, "HSE06": 167, "PBEsol": 157}, "elastic_constants_in_r²SCAN_GPa": {"C11": 310, "C12": 95, "C44": 157}, "band_gap_eV": {"r²SCAN": 5.69, "HSE06": 6.55, "PBEsol": 4.62}, "gap_under_pressure_meV_per_GPa": {"r²SCAN": 61.2, "HSE06": 64.5, "PBEsol": 61.0}}, "lowest_form": {"charge": 3, "net_spin_μB": 0, "structure_in_r²SCAN": {"point_group_within_0.1_Å": "3m", "in_words": "One As has 3 O at 1.78 Å and 1 Mg at 2.23 Å, and lies 0.66 Å from a site of Mg, which in the perfect crystal has 6 neighbours at a mean 2.10 Å. One Mg lies between the sites, with 4 O at 1.88 to 1.95 Å, 1 As at 2.23 Å and 3 Mg at 2.30 Å. The host's other largest moves are Mg by 0.39 Å, Mg by 0.38 Å and Mg by 0.38 Å.", "nearest_atoms_Å": ["Mg 0.64 0.65 0.64", "As -0.64 -0.65 -0.64", "O -2.39 -0.41 -0.41", "O -0.41 -0.41 -2.39", "O -0.41 -2.39 -0.40", "O -0.26 2.02 -0.26", "O -0.26 -0.26 2.01", "O 2.02 -0.26 -0.26", "O 1.77 1.77 1.77", "Mg 2.09 -0.43 2.08", "Mg 2.09 2.08 -0.43", "Mg -0.43 2.09 2.09"]}, "Bader_charges_and_volumes_in_r²SCAN": "As +1.64 e and 10.7 Å³; Mg +1.67 e and 3.9 Å³; the perfect host's Mg +1.74 e and 4.4 Å³; the perfect host's O -1.74 e and 14.1 Å³", "elastic_dipole_eV": {"r²SCAN": [35.2, 35.2, 35.2, 3.3, 3.3, 3.3], "HSE06": [34.8, 34.8, 34.8, 3.3, 3.3, 3.3], "PBEsol": [33.9, 33.9, 33.9, 2.9, 2.9, 2.9]}, "relaxation_volume_Å3": {"r²SCAN": 33.9, "HSE06": 33.5, "PBEsol": 34.5}, "relaxation_volume_with_the_Fermi_level_at_the_conduction_band_Å3": {"r²SCAN": 63.3, "HSE06": 64.5, "PBEsol": 63.8}}, "saddle": {"charge": 3, "net_spin_μB": 0, "structure_in_r²SCAN": {"point_group_within_0.1_Å": "mm2", "in_words": "One As lies between the sites, with 4 O at 1.84 to 1.89 Å, 2 Mg at 2.30 to 2.31 Å and 2 Mg at 2.54 to 2.55 Å. The host's other largest moves are Mg by 0.75 Å, Mg by 0.74 Å, O by 0.44 Å and O by 0.43 Å.", "nearest_atoms_Å": ["As 0.00 0.00 0.00", "O -0.92 -0.93 -1.30", "O 0.93 0.93 -1.29", "O -1.31 1.32 0.27", "O 1.31 -1.33 0.28", "Mg -1.52 -1.54 0.79", "Mg 1.53 1.53 0.79", "Mg -1.28 1.29 -1.78", "Mg 1.29 -1.30 -1.77"]}, "Bader_charges_and_volumes_in_r²SCAN": "As +1.51 e and 10.8 Å³", "elastic_dipole_eV": {"r²SCAN": [45.7, 45.7, 27.1, 0.0, 0.0, -3.2], "HSE06": [45.0, 45.0, 27.3, 0.0, 0.0, -3.1], "PBEsol": [44.2, 44.2, 25.6, 0.0, 0.0, -2.9]}, "relaxation_volume_Å3": {"r²SCAN": 38.0, "HSE06": 37.6, "PBEsol": 38.7}, "relaxation_volume_with_the_Fermi_level_at_the_conduction_band_Å3": {"r²SCAN": 67.4, "HSE06": 68.6, "PBEsol": 68.0}}, "hop": {"largest_moves_between_its_ends": "As by (1.3, 1.3, 0.0) Å, Mg by (0.7, 0.7, -0.9) Å and Mg by (0.7, 0.7, 0.9) Å", "barrier_eV": {"r²SCAN": 1.9, "HSE06": 1.93, "PBEsol": 1.67}, "migration_dipole_eV": {"r²SCAN": [10.5, 10.5, -8.1, 0.0, 0.0, -3.2], "HSE06": [10.2, 10.2, -7.5, 0.0, 0.0, -3.1], "PBEsol": [10.3, 10.3, -8.3, 0.0, 0.0, -2.9]}, "migration_volume_Å3": {"r²SCAN": 4.1, "HSE06": 4.1, "PBEsol": 4.2}, "slopes_of_the_barrier": {"meV_per_%_of_biaxial_strain": {"(0 0 1)": {"r²SCAN": -259, "HSE06": -252, "PBEsol": -258}, "(0 1 0), (1 0 0)": {"r²SCAN": 41, "HSE06": 38, "PBEsol": 44}}, "meV_per_%_of_strain_under_uniaxial_stress": {"[1 1 0]": {"r²SCAN": -89, "HSE06": -88, "PBEsol": -91}, "[1 -1 0]": {"r²SCAN": -157, "HSE06": -153, "PBEsol": -151}, "[1 0 -1], [0 1 1], [1 0 1], [0 1 -1]": {"r²SCAN": 19, "HSE06": 18, "PBEsol": 21}}}, "classical_rates_with_an_assumed_prefactor_of_1e13_per_s": {"at_400_°C": {"log10_of_hops_per_s": {"r²SCAN": -1.2, "HSE06": -1.5, "PBEsol": 0.5}, "factor_at_1_GPa_of_pressure": {"r²SCAN": 0.64, "HSE06": 0.64, "PBEsol": 0.64}, "range_of_the_methods_in_decades": 2.0}}}, "agreement_of_the_methods": "Each of the defect's volumes and slopes has 3 methods. Of the 10 that aren't close to zero, they agree on every sign, and their range is a median 3% of the largest size.", "series_in_r²SCAN": {"hydrostatic_pressure": {"volume_change_%": [-1.5, 0.0, 1.5], "pressure_GPa": [2.58, 0.0, -2.42], "lowest_form": {"mean_distance_from_As_to_its_3_nearest_O_Å": [1.778, 1.78, 1.781]}, "saddle": {"mean_distance_from_As_to_its_4_nearest_O_Å": [1.859, 1.863, 1.866]}, "barrier_eV": [1.967, 1.901, 1.838]}, "biaxial_strain_on_(0 0 1)_unless_another_is_named": {"strain_%": [-2.0, -1.0, 0.0, 1.0, 2.0], "stress_GPa": [-7.88, -3.7, 0.0, 3.26, 6.12], "volume_change_per_unit_strain": 1.39, "lowest_form": {"mean_distance_from_As_to_its_3_nearest_O_Å": [1.777, 1.778, 1.78, 1.782, 1.783]}, "saddle": {"plane": ["(0 1 0)", "(0 1 0)", null, "(0 0 1)", "(0 0 1)"], "mean_distance_from_As_to_its_4_nearest_O_Å": [1.866, 1.864, 1.863, 1.873, 1.884]}, "barrier_eV": [1.758, 1.842, 1.901, 1.654, 1.433]}, "uniaxial_stress_along_[1 1 0]_unless_another_is_named": {"strain_%": [-1.0, 0.0, 1.0], "stress_GPa": [-3.4, 0.0, 3.19], "volume_change_per_unit_strain": 0.66, "lowest_form": {"direction": ["[1 -1 0]", null, "[1 1 0]"], "mean_distance_from_As_to_its_3_nearest_O_Å": [1.778, 1.78, 1.779]}, "saddle": {"direction": ["[1 0 -1]", null, "[1 -1 0]"], "mean_distance_from_As_to_its_4_nearest_O_Å": [1.863, 1.863, 1.869]}, "barrier_eV": [1.912, 1.901, 1.781]}}, "run_times": ["r²SCAN relaxation and search for lower states of the perfect supercell, in the DFT code (160 atoms): 104 s on 8 vCPUs (AMD EPYC).", "r²SCAN relaxation and search for lower states, in the DFT code (161 atoms): 263 s on 8 vCPUs (AMD EPYC).", "r²SCAN relaxations and searches for lower states under strain of the perfect supercell, in the DFT code, 6 runs (160 atoms): 143 to 324 s each on 8 vCPUs (AMD EPYC).", "r²SCAN relaxations and searches for lower states under strain, in the DFT code (161 atoms): 1,018 s on 8 vCPUs (AMD EPYC).", "r²SCAN saddle search and search for lower states, in the DFT code (161 atoms): 787 s on 8 vCPUs (AMD EPYC).", "r²SCAN saddle searches and searches for lower states under strain, in the DFT code (161 atoms): 1,845 s on 8 vCPUs (AMD EPYC).", "HSE06 relaxation and search for lower states of the perfect supercell, in the DFT code (160 atoms): 27 s on one H100.", "HSE06 relaxation and search for lower states, in the DFT code (161 atoms): 28 s on one H200.", "HSE06 saddle search and search for lower states, in the DFT code (161 atoms): 31 s on one H200.", "PBEsol relaxation and search for lower states of the perfect supercell, in the DFT code (160 atoms): 60 s on 8 vCPUs (AMD EPYC).", "PBEsol relaxation and search for lower states, in the DFT code (161 atoms): 141 s on 8 vCPUs (AMD EPYC).", "PBEsol saddle search and search for lower states, in the DFT code (161 atoms): 150 s on 8 vCPUs (AMD EPYC)."]}